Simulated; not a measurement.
{"formula": "Ti3V4Mo2", "space_group": "C2/m", "property": "magnetic moments under pressure", "method": {"name": "r²SCAN, from cells of slightly less and more volume with the shape and atoms relaxed, at 0 K", "program": "dft", "known_error": "In our tests of r²SCAN on three strongly magnetic metals, the net moment's fall with pressure was within 12% of the measured one in two of them, but three times too small in YFe₂, and in 29 crystals whose d ln m/d ln V was 1 or more, another meta-GGA found no magnetic order in half, and typically differed by a factor of two in the rest."}, "notes": ["The remaining notes are on the crystal's structure and ground state.", "r²SCAN can give a metal moments that are too large, or that the real one lacks, and can choose the wrong order."], "caution": "The crystal's structure or ground state is in some doubt; see the notes after the results.", "values": {"log_moment_slope_with_log_volume": 6.45, "hydrostatic_bulk_modulus_GPa": 146}, "structure": {"cell": {"a": 9.824, "b": 3.115, "c": 9.416, "beta": 109}, "sites": [["Ti", "2a", 0, 0, 0], ["Ti", "4i", 0.3389, 0, 0.4384], ["V", "4i", 0.0069, 0, 0.3189], ["V", "4i", 0.3223, 0, 0.1147], ["Mo", "4i", 0.3306, 0, 0.7803]], "relaxed_in": "r²SCAN", "starting_structure": "a calculated one from the Alexandria database"}, "ground_state": {"method": "r²SCAN", "program": "dft", "energy_above_hull_meV_per_atom": 32, "magnetic_order": "antiferromagnetic"}, "notes_on_the_results": {"notes": ["With 2% less and more volume (steps of 0.02 in ln V), and the shape and atoms relaxed, in the same magnetic order, the pressure changes by +3.03 and −2.80 GPa, which is a bulk modulus of 146 GPa. Each 1% of volume changes a by 0.36%, b by 0.36% and c by 0.31%, and the angles too.", "The integral of the spin density's size, which is 0.59 μB per atom, changes by −13.35% when squeezed and by +12.44% when stretched, so d ln m/d ln V is 6.45.", "The remaining notes are on the crystal's structure and ground state.", "In its magnetic order, a distortion strains the crystal by up to 0.3%, which is averaged out in the structure that is given."]}, "run_times": {"this_property": ["r²SCAN relaxation in a fixed cell, 9 runs (18 atoms, 360 k-points, spin-polarised): from 3.1 min (2 steps) to 8.9 min (4 steps) on 16 vCPUs, summing to 50 min."]}}